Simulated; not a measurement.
{"formula": "RhF5", "space_group": "C2/c", "property": "relaxed structure and formation energy", "method": {"name": "r²SCAN+rVV10", "program": "dft", "known_error": "On crystals of molecules or chains in our tests, it missed measured formation enthalpies by 0.07 eV per atom and volumes by 3% on average; but in 131 F-rich crystals, r²SCAN+rVV10, mostly without a U, made every volume smaller than the measured one, by 6% on average. Its competing phases and elements may have used any of our builds. Put on one zero, their energies agreed within 0.13 meV per atom in nine of ten, but about one magnetic run in fifty ended in another state."}, "notes": ["The hull is built from a list of measured and predicted phases of these elements, in the same method. Most of those were relaxed by a learned potential and then loosely by DFT, which in a few left the potential's cell as it was.", "In our tests the cohesive energies of 22 transition metals missed by 0.4 eV per atom on average, and a compound carries its elements' errors in proportion.", "A label such as F1 counts that element's sites, in the structure's order.", "The formation energy is relative to fcc Rh and F₂ molecules.", "Its gap is called direct or indirect in the zone of the magnetic cell, which is twice as large as the crystal's primitive cell and folds its bands.", "Without a U, the gap in r²SCAN+rVV10 of a compound with moments on an open d shell can be several times too narrow.", "The calculation leaves out spin–orbit coupling, which is strong on Rh, and can change or remove the moments, and with them the order and any gap.", "r²SCAN+rVV10 can choose the wrong magnetic order, or give one to a crystal that really has none."], "values": {"formation_energy_eV_per_atom": -1.513, "energy_above_hull_meV_per_atom": 39, "cohesive_energy_eV_per_atom": 3.22, "band_gap_eV": 0.27, "gap_is_direct": false, "least_direct_gap_eV": 0.28, "density_g_per_cm3": 4.43, "volume_Å3_per_atom": 12.36, "magnetic_order": "antiferromagnetic", "kind_of_order_is_decided_in_this_method": true, "net_moment_μB_per_formula_unit": 0.0, "dimensions_of_bonding": 1, "is_polar": false, "nearest_neighbours_Å": {"Rh–F": 1.83}, "neighbours": {"Rh": "6 F (2 at 1.83, 2 at 1.85 and 2 at 1.96 Å) [RhF₆ octahedron]", "F1": "2 Rh at 1.96 Å (130° apart)", "F2": "1 Rh at 1.85 Å", "F3": "1 Rh at 1.83 Å"}, "shortest_distances_of_other_pairs_Å": {"Rh–Rh": 3.55}, "lowest_mixture_of_other_formulas": [{"formula": "RhF6", "space_group": "Pnma", "share_of_atoms": 0.583, "formation_energy_eV_per_atom": -1.445, "structure_is_from": "the Materials Project"}, {"formula": "RhF4", "space_group": "Fdd2", "share_of_atoms": 0.417, "formation_energy_eV_per_atom": -1.666, "structure_is_by_analogy": true}], "energy_above_that_mixture_meV_per_atom": 25}, "measured": ["Measured on RhF5 (P21/c): density 3.95 g/cm³ (293 K).", "Measured on RhF5 (P21/c): density 3.95 g/cm³.", "Measured on RhF5 (P21/c): volume 13.83 Å³/atom (diffraction)."], "structure": {"cell": {"a": 9.41, "b": 4.805, "c": 7.092, "beta": 112.27}, "sites": [["Rh", "4a", 0, 0, 0], ["F", "4e", 0, 0.1729, 0.25], ["F", "8f", 0.0952, 0.3147, 0.9537], ["F", "8f", 0.1911, 0.1445, 0.6386]], "relaxed_in": "r²SCAN+rVV10", "before_relaxation": {"source": "a calculated one from the Alexandria database", "space_group": "C2/c", "cell": {"a": 9.765, "b": 5.433, "c": 7.296, "beta": 111.34}, "sites": [["Rh", "4a", 0, 0, 0], ["F", "4e", 0, 0.1501, 0.25], ["F", "8f", 0.0839, 0.294, 0.9531], ["F", "8f", 0.1893, 0.1267, 0.6313]]}}, "notes_on_the_results": {"notes": ["DFT reaches this structure both by itself and after a learned potential has taken the relaxation's first steps. No distortion of lower symmetry was looked for, except any that an order of spins or orbitals brings, so the crystal may be unstable against one.", "Through its 6 F, Rh shares corners with 2 Rh (Rh–F–Rh 130°).", "The strongest bonds, judged by their lengths, form chains, and the shortest contact between those is F–F at 2.78 Å.", "The crystal lies 39 meV per atom above another structure of this formula, a measured one (COD 4343680) in space group P2_1/c. That structure has a formation energy of −1.552 eV per atom and 12.5 Å³ per atom, and is listed with 48 atoms in its primitive cell. On its own mesh of k-points, that structure's gap is 0.4 eV in r²SCAN+rVV10 (a full calculation may find another magnetic order, and a gap that differs by about 1 eV)."]}, "run_times": {"relaxation_and_ground_state": ["The learned potential PET-MAD, first guess at the structure, which DFT may not use (12 atoms): 14 s on 4 vCPUs (AMD EPYC).", "r²SCAN+rVV10 single point, 3 runs (12 atoms): from 8 s (192 k-points, light settings) to 15 s (72 k-points, spin-polarised) on 4 vCPUs (AMD EPYC), summing to 36 s.", "r²SCAN+rVV10 single point, 19 runs (spin-polarised, light settings): from 6 s (12 atoms, 192 k-points) to 21 s (24 atoms, 90 k-points) on 16 vCPUs, summing to 3.6 min.", "r²SCAN+rVV10 relaxation, 8 runs (spin-polarised): from 7 s (12 atoms, 100 k-points, 2 steps) to 36 s (24 atoms, 300 k-points, 2 steps) on 16 vCPUs (AMD EPYC), summing to 2.7 min.", "r²SCAN+rVV10 single point with band energies, 2 runs (24 atoms, 300 k-points, spin-polarised): 30 s (bands at 31 k-points) and 47 s (bands at 150 k-points) on 16 vCPUs (AMD EPYC).", "Together these used 2.1 vCPU-hours."]}}